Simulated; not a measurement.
{"formula": "PtCuSi", "space_group": "Pnma", "property": "plasma frequency and Fermi velocity", "method": {"name": "r²SCAN", "program": "The DFT code and BoltzTraP2 26.3.1", "known_error": "In our tests on 28 metals, its plasma frequencies missed the measured ones by 13% in the median and were mostly too high, most of all in the magnets Fe and FeSn, at 1.7 and 2.6 times the measured."}, "notes": ["BoltzTraP2 interpolated the bands from 528 irreducible k-points. The sums over the Fermi surface are at 300 K, without spin–orbit coupling. The plasma frequency is Drude's, unscreened. All electrons are taken to have one mean free path λ, which isn't calculated. Correlations that make electrons heavier are left out."], "structure": {"cell": {"a": 6.294, "b": 3.941, "c": 6.946}, "sites": [["Pt", "4c", 0.1577, 0.25, 0.0131], ["Cu", "4c", 0.0653, 0.25, 0.6184], ["Si", "4c", 0.2945, 0.25, 0.3289]], "relaxed_in": "r²SCAN", "starting_structure": "a calculated one from the Alexandria database"}, "values": {"plasma_frequency_eV": 4.81, "rms_fermi_velocity_1e5_m_per_s": 6.75, "resistivity_times_mean_free_path_1e-16_ohm_m2": 15.3, "lowest_plasma_frequency_eV": 3.86, "highest_plasma_frequency_eV": 6.15, "resistivity_times_mean_free_path_along_best_axis_1e-16_ohm_m2": 9.96, "resistivity_times_mean_free_path_along_worst_axis_1e-16_ohm_m2": 21.1}, "ground_state": {"method": "r²SCAN", "program": "dft", "energy_above_hull_meV_per_atom": 70, "magnetic_order": "none"}, "notes_on_the_results": {"notes": ["The plasma frequency is 6.15 eV along b, 4.06 along c and 3.86 along a, with a root mean square of 4.81. On their own k-mesh, these sums have 0.28 states per eV and atom at the Fermi level.", "The resistivity times λ is 9.96 × 10⁻¹⁶ Ω m² along b, 21.0 along c and 21.1 along a, with a harmonic mean of 15.3."]}, "run_times": {"this_property": ["r²SCAN single point with band energies, 5 runs (12 atoms, 240 k-points): from 13 s (bands at 208 k-points) to 31 s (bands at 528 k-points) on 16 vCPUs (Intel Xeon), summing to 1.7 min.", "BoltzTraP2, band interpolation and Boltzmann transport, 3 runs (12 atoms, 5 bands): from 11 s (208 irreducible k-points) to 14 s (528 irreducible k-points) on 4 vCPUs (AMD EPYC), summing to 37 s.", "Together these used 30 vCPU-minutes."]}}